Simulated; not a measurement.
{"material": "amorphous SiO₂/largely crystalline HfO₂ with an oxide layer of 50% Be and 50% Mg", "family": "dipole layers between amorphous silica and largely crystalline hafnia", "design": {"dopant": "Mg", "codopant": "Be", "share": 50}, "added_cations_1e14_per_cm2": {"Be": 3.63, "Mg": 3.63}, "method": "Learned potentials made this structure. NEP89 quenched the two films, and PET-MAD relaxed them, and then, with every mass set to 25 u, melted the middle of the stack at 5000 K, held it at 3200 K for 4.5 ps, cooled it to 1400 K in 9 ps and then to 100 K, and relaxed it. r²SCAN at 500 eV (PAW, Γ point, dipole correction) then relaxed it for up to 12 steps, towards 0.12 eV/Å. Atoms tagged 0 stayed where the potentials put them, and those tagged 2 moved as one body. The undoped stacks' and crystalline oxides' values were calculated beforehand in the DFT code, with the same PAW files. A threshold shift is the vacuum step of a blank, which is the same stack with a layer of HfO₂, less this stack's.", "check_against_measurements": "This method missed its check: for six elements, differences between mean shifts were 0.32 V off, where 0.25 was allowed and predicting no change gives 0.44. That supports a large change's direction, and not its size. The other quantities are unchecked. No measured shift was compared for Be.", "limits": "There is no silicon channel, gate metal or fixed charge, and the layer was put at the interface by hand. The potentials have no explicit long-range electrostatics. PET-MAD's energies favour large dipoles more than r²SCAN's do, so it probably exaggerates differences between layers. The slab's free faces can set its gap. The melt's height is fixed by an assumed volume for each oxide, which the added thickness mostly repeats.", "note": "This is one small glass. Its step scatters from glass to glass by 0.6 to 1.2 V, depending on the layer, so only the mean of many is a prediction. A state's shares are as the DFT code divides it among the atoms, and another division would give other shares.", "zero_of_the_shifts": "The blank only adds HfO₂ to HfO₂, which should shift nothing, yet its vacuum step lies 0.26 ± 0.05 V from that of the stack with no layer, for an unknown cause. So the zero of these shifts is unsure by about that much, and those from the blank were mostly more negative than the measured ones. This layer's mean shift is negative from the blank and positive from the stack with no layer, so the calculation doesn't show which way it moves a threshold.", "threshold_shift_of_all_cells_V": {"mean": -0.134, "standard_error": 0.073, "cells": 125, "mean_from_the_stack_with_no_layer": 0.137}, "r2SCAN": {"vacuum_step_hafnia_less_silica_eV": -2.074, "slab_gap_eV": 3.047, "highest_filled_state_shares": {"O": 0.95, "Si": 0.04, "Hf": 0.0, "Be": 0.0, "Mg": 0.01}, "lowest_empty_state_shares": {"O": 0.39, "Si": 0.0, "Hf": 0.61, "Be": 0.0, "Mg": 0.0}, "threshold_shift_V": 1.527, "largest_force_left_eV_per_angstrom": 0.084, "dopants": {"Be": {"effective_coordination_number": 3.01, "oxygen_bond_angstrom": 1.555, "share_of_its_oxygens_on_Si": 0.54, "share_of_its_oxygens_on_Hf": 0.54}, "Mg": {"effective_coordination_number": 3.67, "oxygen_bond_angstrom": 2.005, "share_of_its_oxygens_on_Si": 0.93, "share_of_its_oxygens_on_Hf": 0.21}}, "Si_O_Si_bridges": 39, "oxygens_on_one_Si": 18, "O_O_bonds": 0}, "structure_from_the_learned_potentials": {"cell_angstrom": [10.5, 10.5, 28.0], "elements": "O O Si Si O O O O O Si O O O Si Si Si O O Si O Si O O Si O Si O Si O O O O O O O Si Si O Si O Si Si Si O O O Si Si O Si O O O O Si O O Si O O O O O O Si O O O O O Si O Hf O O O O Hf Hf Hf O O O O O Hf O Hf O Hf O O O O Hf Hf O O Hf O O O Hf Hf Hf O O O O Hf O O Hf O O Hf Hf O O O O O O O O Hf O Hf O O O O Hf O O O Hf Hf O Hf O O Hf O Be Be O O Mg O O O Mg Be O Mg Mg Be O O", "tags": "0101110001010011111010110011101101100000001000010100000110111011010100112212122211112121211122221212111212221122211211221221111211121221222112121111111111111111", "positions_angstrom": [[4.548, 9.423, 6.321], [9.919, 3.733, 9.232], [1.286, 8.733, 8.93], [0.268, 2.41, 9.847], [1.913, 9.944, 15.446], [3.782, 0.138, 10.08], [8.358, 1.677, 8.491], [8.595, 7.397, 7.785], [8.01, 4.345, 7.596], [4.269, 6.363, 10.33], [7.079, 8.586, 5.832], [9.813, 1.81, 10.936], [4.397, 6.359, 8.708], [4.321, 5.8, 7.212], [6.756, 7.605, 13.556], [2.661, 10.237, 11.193], [8.961, 8.959, 10.014], [8.897, 2.119, 16.684], [0.469, 7.037, 13.162], [0.946, 1.65, 8.473], [9.321, 7.572, 9.194], [2.76, 8.645, 8.243], [6.008, 1.394, 9.747], [8.584, 1.257, 15.271], [8.089, 6.135, 5.605], [7.242, 4.876, 6.252], [7.596, 8.454, 12.401], [4.394, 1.582, 9.735], [2.79, 5.828, 10.732], [6.336, 0.711, 5.349], [7.516, 7.676, 15.025], [2.493, 3.563, 12.843], [6.229, 2.314, 7.389], [7.094, 0.614, 15.556], [1.24, 1.819, 14.269], [0.662, 1.818, 6.862], [0.393, 9.435, 6.255], [3.767, 2.085, 8.323], [6.037, 2.273, 5.791], [2.039, 2.406, 6.287], [8.977, 3.139, 8.06], [6.831, 1.205, 8.389], [0.877, 0.694, 15.292], [0.237, 0.528, 5.956], [6.647, 10.227, 7.768], [4.456, 2.57, 5.65], [3.451, 2.866, 6.906], [8.825, 8.089, 11.435], [1.895, 8.942, 5.814], [2.52, 2.676, 11.529], [9.952, 2.892, 6.778], [6.951, 3.549, 5.28], [3.434, 4.455, 7.188], [9.718, 8.455, 5.662], [8.378, 7.651, 6.197], [4.0, 2.649, 10.879], [1.487, 3.361, 10.443], [3.227, 8.516, 6.669], [1.997, 1.15, 11.656], [10.239, 7.147, 14.592], [0.508, 5.621, 12.365], [3.613, 6.975, 6.341], [6.849, 3.576, 12.221], [5.374, 5.337, 10.938], [6.135, 9.835, 6.271], [8.861, 6.653, 10.479], [0.512, 7.299, 9.107], [10.196, 8.164, 12.239], [0.296, 9.447, 7.868], [5.799, 5.492, 6.645], [6.002, 4.885, 12.368], [1.518, 9.401, 10.371], [1.495, 0.087, 21.191], [5.33, 8.841, 20.712], [8.94, 7.155, 19.012], [0.127, 0.091, 22.664], [3.182, 6.689, 15.428], [9.332, 1.837, 22.291], [1.494, 7.087, 21.19], [9.332, 8.835, 22.294], [4.692, 4.981, 13.458], [4.14, 3.09, 18.783], [6.315, 1.6, 18.154], [5.76, 3.825, 16.424], [5.375, 7.09, 22.67], [4.436, 5.062, 15.442], [8.187, 0.087, 22.719], [4.992, 5.181, 18.605], [2.607, 1.837, 20.907], [9.729, 5.31, 18.684], [1.288, 3.293, 18.832], [1.12, 1.425, 16.851], [0.128, 7.09, 22.664], [8.187, 3.588, 22.718], [4.08, 8.836, 22.295], [6.744, 7.087, 21.196], [3.773, 1.268, 16.671], [0.08, 5.343, 20.706], [2.512, 10.298, 17.496], [7.855, 1.837, 20.907], [2.045, 7.363, 13.252], [5.234, 8.194, 13.585], [7.404, 3.33, 17.439], [1.495, 3.587, 21.19], [4.868, 8.504, 18.711], [8.186, 7.086, 22.72], [5.376, 0.089, 22.668], [7.856, 5.338, 20.907], [4.34, 0.042, 18.801], [5.652, 0.356, 16.834], [7.858, 8.836, 20.908], [5.376, 3.589, 22.67], [4.079, 5.336, 22.296], [3.328, 4.987, 17.398], [9.097, 3.39, 18.85], [4.08, 1.836, 22.297], [7.396, 7.196, 17.238], [3.605, 6.928, 18.947], [0.08, 8.841, 20.707], [5.329, 5.342, 20.712], [3.768, 8.786, 16.99], [0.127, 3.588, 22.662], [2.934, 3.588, 22.718], [5.545, 6.31, 16.858], [1.308, 8.552, 17.842], [10.278, 1.768, 18.516], [6.567, 3.992, 19.125], [6.744, 0.086, 21.196], [6.315, 6.994, 19.101], [2.896, 3.658, 15.405], [0.75, 5.904, 17.682], [2.935, 0.087, 22.718], [2.422, 6.903, 17.239], [0.08, 1.842, 20.705], [2.608, 8.837, 20.904], [6.415, 9.094, 17.551], [9.331, 5.337, 22.292], [6.743, 3.588, 21.196], [5.328, 1.842, 20.712], [2.73, 3.023, 17.389], [9.106, 8.285, 16.77], [2.934, 7.087, 22.717], [9.946, 8.851, 18.517], [2.607, 5.337, 20.905], [4.953, 1.766, 19.124], [9.128, 7.863, 15.268], [8.61, 2.119, 13.983], [4.574, 7.816, 10.917], [3.065, 8.544, 14.356], [8.225, 5.298, 17.238], [3.369, 9.573, 12.481], [6.91, 6.088, 13.036], [2.665, 5.556, 12.689], [4.509, 8.538, 12.209], [1.351, 0.289, 19.107], [8.445, 2.535, 12.179], [0.881, 5.419, 10.469], [2.18, 2.972, 14.223], [9.163, 0.115, 18.709], [9.84, 0.164, 15.279]]}, "structure_after_r2SCAN": {"cell_angstrom": [10.5, 10.5, 28.0], "elements": "O O Si Si O O O O O Si O O O Si Si Si O O Si O Si O O Si O Si O Si O O O O O O O Si Si O Si O Si Si Si O O O Si Si O Si O O O O Si O O Si O O O O O O Si O O O O O Si O Hf O O O O Hf Hf Hf O O O O O Hf O Hf O Hf O O O O Hf Hf O O Hf O O O Hf Hf Hf O O O O Hf O O Hf O O Hf Hf O O O O O O O O Hf O Hf O O O O Hf O O O Hf Hf O Hf O O Hf O Be Be O O Mg O O O Mg Be O Mg Mg Be O O", "tags": "0101110001010011111010110011101101100000001000010100000110111011010100112212122211112121211122221212111212221122211211221221111211121221222112121111111111111111", "positions_angstrom": [[4.548, 9.423, 6.321], [9.929, 3.691, 9.25], [1.286, 8.733, 8.93], [0.276, 2.366, 9.842], [2.116, 9.44, 15.394], [3.814, 0.085, 10.04], [8.358, 1.677, 8.491], [8.595, 7.397, 7.785], [8.01, 4.345, 7.596], [4.392, 6.21, 10.329], [7.079, 8.586, 5.832], [9.883, 1.688, 10.929], [4.397, 6.359, 8.708], [4.321, 5.8, 7.212], [6.823, 7.378, 13.544], [2.741, 10.133, 11.182], [8.996, 8.91, 10.068], [9.14, 1.543, 16.653], [0.538, 6.864, 13.121], [0.946, 1.65, 8.473], [9.322, 7.542, 9.2], [2.76, 8.645, 8.243], [6.01, 1.385, 9.745], [8.793, 0.756, 15.214], [8.089, 6.135, 5.605], [7.242, 4.876, 6.252], [7.654, 8.304, 12.453], [4.397, 1.55, 9.721], [2.926, 5.68, 10.788], [6.336, 0.711, 5.349], [7.6, 7.344, 15.005], [2.443, 3.372, 12.908], [6.229, 2.314, 7.389], [7.322, 0.077, 15.511], [1.446, 1.355, 14.265], [0.662, 1.818, 6.862], [0.393, 9.435, 6.255], [3.767, 2.085, 8.323], [6.037, 2.273, 5.791], [2.039, 2.406, 6.287], [8.977, 3.139, 8.06], [6.831, 1.205, 8.389], [1.087, 0.188, 15.235], [0.237, 0.528, 5.956], [6.647, 10.227, 7.768], [4.456, 2.57, 5.65], [3.451, 2.866, 6.906], [8.879, 7.987, 11.455], [1.895, 8.942, 5.814], [2.524, 2.561, 11.54], [9.952, 2.892, 6.778], [6.951, 3.549, 5.28], [3.434, 4.455, 7.188], [9.718, 8.455, 5.662], [8.378, 7.651, 6.197], [4.008, 2.578, 10.907], [1.514, 3.275, 10.459], [3.227, 8.516, 6.669], [2.062, 1.027, 11.673], [10.297, 6.849, 14.54], [0.575, 5.481, 12.284], [3.613, 6.975, 6.341], [7.026, 3.383, 12.15], [5.496, 5.112, 10.823], [6.135, 9.835, 6.271], [8.861, 6.596, 10.464], [0.512, 7.299, 9.107], [10.26, 8.034, 12.252], [0.296, 9.447, 7.868], [5.799, 5.492, 6.645], [6.117, 4.652, 12.256], [1.554, 9.335, 10.391], [1.732, -0.547, 21.124], [5.567, 8.207, 20.644], [9.15, 6.576, 18.968], [0.363, -0.543, 22.596], [3.296, 6.038, 15.308], [9.569, 1.202, 22.224], [1.731, 6.453, 21.122], [9.569, 8.201, 22.226], [4.838, 4.606, 13.366], [4.38, 2.485, 18.732], [6.522, 0.983, 18.099], [5.956, 3.314, 16.463], [5.612, 6.456, 22.602], [4.642, 4.502, 15.352], [8.424, -0.548, 22.652], [5.228, 4.562, 18.511], [2.844, 1.203, 20.84], [9.91, 4.733, 18.638], [1.545, 2.65, 18.81], [1.327, 0.844, 16.816], [0.364, 6.456, 22.597], [8.423, 2.953, 22.651], [4.316, 8.201, 22.227], [6.98, 6.453, 21.128], [4.001, 0.661, 16.638], [0.316, 4.709, 20.639], [2.708, 9.691, 17.44], [8.092, 1.203, 20.84], [2.115, 7.179, 13.266], [5.299, 7.997, 13.625], [7.624, 2.739, 17.396], [1.731, 2.953, 21.123], [5.044, 7.881, 18.642], [8.423, 6.452, 22.653], [5.612, -0.545, 22.601], [8.092, 4.704, 20.839], [4.515, -0.599, 18.743], [5.873, -0.251, 16.768], [8.094, 8.202, 20.84], [5.612, 2.955, 22.603], [4.316, 4.702, 22.229], [3.54, 4.391, 17.342], [9.316, 2.803, 18.815], [4.316, 1.202, 22.229], [7.581, 6.626, 17.182], [3.785, 6.317, 18.878], [0.317, 8.207, 20.64], [5.566, 4.708, 20.645], [3.936, 8.154, 16.892], [0.363, 2.954, 22.595], [3.171, 2.954, 22.651], [5.716, 5.785, 16.771], [1.495, 7.938, 17.74], [10.492, 1.18, 18.471], [6.801, 3.368, 19.077], [6.981, -0.548, 21.129], [6.518, 6.37, 19.026], [3.203, 3.032, 15.359], [0.956, 5.275, 17.653], [3.172, -0.548, 22.651], [2.609, 6.283, 17.157], [0.316, 1.208, 20.638], [2.845, 8.203, 20.836], [6.593, 8.504, 17.519], [9.568, 4.703, 22.225], [6.98, 2.953, 21.128], [5.565, 1.208, 20.645], [2.977, 2.42, 17.341], [9.241, 7.802, 16.764], [3.17, 6.453, 22.65], [10.163, 8.281, 18.485], [2.844, 4.703, 20.838], [5.187, 1.161, 19.063], [9.199, 7.544, 15.235], [8.74, 1.718, 13.995], [4.788, 7.618, 10.965], [3.304, 8.14, 14.385], [8.41, 4.718, 17.188], [3.484, 9.417, 12.419], [6.944, 5.898, 12.946], [2.723, 5.359, 12.748], [4.627, 8.404, 12.199], [1.537, -0.37, 19.045], [8.576, 2.308, 12.222], [1.013, 5.342, 10.42], [2.333, 2.547, 14.197], [9.366, -0.46, 18.712], [10.043, -0.336, 15.149]]}, "run_times": ["melt and quench of 2 cells with the learned potential PET-MAD, 64 runs (160 atoms): 2,148 to 7,943 s each on 4 vCPUs (AMD EPYC, Intel Xeon).", "r²SCAN relaxation, 126 runs (160 atoms): 101 to 791 s each on 16 vCPUs (AMD EPYC, Intel Xeon).", "HSE06 single point, 4 runs (160 atoms): 426 to 880 s each on 16 vCPUs (AMD EPYC, Intel Xeon)."]}